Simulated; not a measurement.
{"formula": "LaCu4Al", "space_group": "Cmmm", "property": "orbital make-up of the electronic states", "method": {"name": "r²SCAN, with Löwdin's projections of the states", "program": "our DFT code", "known_error": "In our tests on 61 crystals, our DFT code and VASP agreed within 0.05 eV on a centre and 1 point on a share nine times in ten, but another choice of orbitals often changes a share by 10 to 60% of itself, and typically moves a centre by 0.1 eV, or by 0.3 for an early metal's d and 0.7 for a metal's p."}, "notes": ["Our DFT code projects the states on free atoms' orbitals, made orthogonal by Löwdin's method, and our own script averages over energy, so counts and shares are approximate.", "A shell's centre is the mean energy of the middle 80% of its filled states, over all its element's atoms, and its marks are the means around their 10% and 90% points. Its count includes its share of the bonds, so a formally empty shell has one too.", "Energies are from the Fermi level, and states are counted down to −12 eV, or −17 for La 5d and Al 3p. A shell may have gaps between its marks, so its centre is a mean and needn't be a level. Weight in a distant band can pull a mark far out, and the centre too.", "Densities of states are of both spins, and are converged to about 5%, except beside narrow peaks and in dips. Those at the Fermi level are averaged over about 0.1 eV, so beside a steep edge they take in its tail.", "The rest of the states lies in shells that aren't named, such as most elements' outer s, or in no orbital, as between the atoms. Most metals' empty p shells aren't projected on, so their neighbours' counts and shares take in part of that weight.", "The d shell of La is wide enough to take in part of the neighbours' states, so its weight in the filled states and at the Fermi level can be too high.", "The f shell of La is empty in the free atom, so its count is mixed in from other states, and its weight in the filled states and at the Fermi level depends much on the projection."], "structure": {"cell": {"a": 5.276, "b": 8.858, "c": 4.161}, "sites": [["La", "2a", 0, 0, 0], ["Cu", "4f", 0.25, 0.25, 0.5], ["Cu", "4i", 0, 0.3339, 0], ["Al", "2c", 0.5, 0, 0.5]], "relaxed_in": "r²SCAN", "starting_structure": "a calculated one from the Materials Project"}, "values": {"filled_shells": {"La 5d": {"electrons_per_atom": 2.6, "centre_eV": -2.39, "lower_mark_eV": -5.7, "upper_mark_eV": -0.3}, "La 4f": {"electrons_per_atom": 0.2, "centre_eV": -2.25, "lower_mark_eV": -4.3, "upper_mark_eV": -0.2}, "Cu 3d": {"electrons_per_atom": 9.7, "centre_eV": -3.15, "lower_mark_eV": -4.1, "upper_mark_eV": -2.2}, "Al 3p": {"electrons_per_atom": 2.7, "centre_eV": -3.03, "lower_mark_eV": -6.5, "upper_mark_eV": -0.4}}, "states_at_the_fermi_level_per_eV_per_atom": 0.48, "mean_states_per_eV_per_atom_in_ranges_from_the_fermi_level": {"−1.5 to 0 eV": 0.49, "−0.3 to 0 eV": 0.49, "0 to 0.3 eV": 0.49, "0 to 1.5 eV": 0.41}, "shares_at_the_fermi_level_percent": {"La 5d": 37, "Al 3p": 20, "Cu 3d": 16, "La 4f": 3, "the rest": 24}, "states_at_the_fermi_level_per_eV_per_atom_of_its_element": {"La 5d": 1.06, "La 4f": 0.08, "Cu 3d": 0.12, "Al 3p": 0.58}}, "ground_state": {"method": "r²SCAN", "program": "our DFT code", "energy_above_hull_meV_per_atom": 0, "magnetic_order": "none"}, "notes_on_the_results": {"notes": ["Within 1.5 eV of the Fermi level the density of states, per eV and atom and averaged over about 0.1 eV, is highest (0.68) at −0.45 eV. It stays above half of that from −1.28 to +1.33 eV. Within 1.5 eV of the Fermi level it is lowest (0.29) at the upper end of that range."]}, "run_times": {"this_property": ["Our DFT code, r²SCAN single point with density of states (6 atoms, 576 k-points, 3,600-point k-mesh for the density of states): 21 s on 16 vCPUs (AMD EPYC)."]}}